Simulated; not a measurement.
{"formula": "CdGaSbO5", "space_group": "C2/c", "property": "band gap", "method": {"name": "HSE06, without phonons or spin–orbit coupling, but for the values that name the coupling", "program": "dft", "known_error": "In our tests on 31 oxides and halides of Zn, Cd, Ga, In, Ge, Sn or Sb, HSE06's gap was nearly always narrower than the measured one, by 0.55 eV on average."}, "notes": ["The change that spin–orbit coupling makes to the gap is from HSE06 made self-consistent with it."], "values": {"band_gap_eV": 3.35, "gap_type": "direct", "valence_top_at": "Γ", "conduction_bottom_at": "Γ", "least_direct_gap_eV": 3.35, "band_gap_with_spin_orbit_eV": 3.35, "least_direct_gap_with_spin_orbit_eV": 3.35}, "structure": {"cell": {"a": 6.619, "b": 9.046, "c": 7.338, "beta": 114.31}, "sites": [["Cd", "4e", 0, 0.3361, 0.25], ["Ga", "4e", 0, 0.6862, 0.25], ["Sb", "4a", 0, 0, 0], ["O", "4e", 0, 0.0839, 0.25], ["O", "8f", 0.1177, 0.1972, 0.6147], ["O", "8f", 0.1886, 0.446, 0.9275]], "relaxed_in": "r²SCAN", "starting_structure": "a calculated one from the Alexandria database"}, "ground_state": {"method": "r²SCAN", "program": "dft", "energy_above_hull_meV_per_atom": 21, "band_gap_eV": 2.26, "band_gap_with_spin_orbit_eV": 2.27, "magnetic_order": "none"}, "run_times": {"this_property": ["HSE06 single point with band energies (16 atoms, 48 k-points, bands at 3 k-points): 22 s on 16 vCPUs (Intel Xeon).", "HSE06 single point (16 atoms, 3×3×3 k-mesh): 8 s on 16 vCPUs (Intel Xeon).", "HSE06+SOC single point (16 atoms, 3×3×3 k-mesh): 90 s on 16 vCPUs (Intel Xeon).", "Together these used 32 vCPU-minutes."]}}